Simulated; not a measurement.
{"formula": "CaMg14NiO16", "space_group": "P4/mmm", "property": "altermagnetism and spin splitting", "method": {"name": "r²SCAN+U (U = 2.4 eV on Ni)", "program": "dft", "known_error": "Its classing of a given order agreed with a second analysis for all 137 antiferromagnets in our tests, so it is as sure as the calculated order and structure."}, "notes": ["The remaining notes are on the crystal's structure and ground state.", "In our tests on oxides of divalent Mn or Ni, the gap in r²SCAN with a U was mostly too narrow, by up to 1.8 eV.", "r²SCAN+U can choose the wrong magnetic order, or give one to a crystal that really has none."], "values": {"is_altermagnet": false, "largest_spin_moment_within_a_sphere_μB": 1.68}, "structure": {"cell": {"a": 8.487, "c": 4.268}, "sites": [["Ca", "1a", 0, 0, 0], ["Mg", "2f", 0, 0.5, 0], ["Mg", "4j", 0.254, 0.254, 0], ["Mg", "4m", 0.256, 0, 0.5], ["Mg", "4o", 0.2519, 0.5, 0.5], ["Ni", "1c", 0.5, 0.5, 0], ["O", "1b", 0, 0, 0.5], ["O", "1d", 0.5, 0.5, 0.5], ["O", "2e", 0, 0.5, 0.5], ["O", "4k", 0.2505, 0.2505, 0.5], ["O", "4l", 0.264, 0, 0], ["O", "4n", 0.2517, 0.5, 0]], "relaxed_in": "r²SCAN+U (U = 2.4 eV on Ni)", "starting_structure": "a calculated one from the Alexandria database"}, "ground_state": {"method": "r²SCAN+U", "program": "dft", "energy_above_hull_meV_per_atom": 38, "magnetic_order": "antiferromagnetic"}, "notes_on_the_results": {"notes": ["In the calculated order, spins are opposed in all of the Ni–Ni pairs at 4.27 Å. The real crystal's pattern can be another.", "It isn't an altermagnet, since a translation takes one spin's atoms to the other's, which makes the two spins' bands the same at every k-point. None of the orders that were searched is one."]}}